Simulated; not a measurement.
{"formula": "Ca3SiO5", "space_group": "P6_3mc", "property": "large polarons", "method": {"name": "r²SCAN, by Fröhlich's model and Feynman's solution of it, from the band masses, the Born charges and the vibrations at Γ", "program": "dft", "known_error": "In our tests on six simple semiconductors and halides, the electrons' coupling lay within 20% of the value that follows from measurements in five (listed by Devreese, arXiv:cond-mat/0004497) and was half of it in CuCl (whose measured phonon we took from memory), and holes, edges of d or f bands and compounds of Pb, Bi or Po weren't tested."}, "notes": ["Masses are in electron masses, at the polar phonons' energy from each band edge, and α is the Fröhlich coupling. The model leaves out short-range forces, which can trap a carrier whatever its α.", "The remaining notes are on the crystal's structure and ground state.", "The gap in r²SCAN is typically 20 to 30% too narrow, by our tests."], "structure": {"cell": {"a": 7.193, "c": 5.464}, "sites": [["Ca", "6c", 0.1511, 0.8489, 0], ["Si", "2b", "1/3", "2/3", 0.464], ["O", "2a", 0, 0, 0.2573], ["O", "2b", "1/3", "2/3", 0.161], ["O", "6c", 0.2095, 0.7905, 0.5631]], "relaxed_in": "r²SCAN", "starting_structure": "a calculated one from the Materials Project"}, "values": {"electron_frohlich_coupling": 2.43, "electron_polaron_binding_meV": 161, "electron_polaron_mass_m_e": 0.81, "hole_frohlich_coupling": null, "hole_polaron_binding_meV": null, "hole_polaron_mass_m_e": null, "mean_longitudinal_polar_phonon_meV": 64}, "ground_state": {"method": "r²SCAN", "program": "dft", "energy_above_hull_meV_per_atom": 28, "magnetic_order": "none"}, "notes_on_the_results": {"notes": ["ε∞ is 3.01 and ε₀ is 9.98, and 1/ε∞ − 1/ε₀, as a mean over directions, is 0.230. The longitudinal polar modes that screen most lie between 31 and 122 meV. One mean stands for them only roughly.", "Electrons, at Γ: the conductivity mass is 0.50, and α uses ⟨√m⟩² = 0.50. Summed over the polar modes, α is 2.43, and with a mean phonon of 64 meV the length √(ħ/2mω) is 10.9 Å. The polaron is bound by 161 meV, and its mass is 0.81.", "Holes, at K: the conductivity mass is 1.8, and α uses ⟨√m⟩² = 5.5. Summed over the polar modes, α is 7.55, and with a mean phonon of 67 meV the length √(ħ/2mω) is 3.2 Å. The polaron is bound by 604 meV, and its mass is 1600. With the band's anisotropy, the coupling is taken to add to the polaron's mass as α = 15.33 would in a round band. By direction and band, the masses run from about 0.63 to 82 or more, so one mass stands for them only roughly. The polaron's binding and mass are unsure, since so strongly coupled a carrier may well trap itself and hop, which a large polaron's model doesn't describe. None of these numbers for the holes counts as a value, since in some directions their band turns back short of the energy at which its mass is fitted, which can make the conductivity mass several times too light.", "The remaining notes are on the crystal's structure and ground state.", "Another structure of this formula, one from the Materials Project in space group P-1, lies 12 meV per atom below the crystal."]}, "run_times": {"this_property": ["r²SCAN DFPT Γ-point phonons, permittivity and Born charges with their ground state (18 atoms, 80 k-points, further k-points of its own for the field's response): 43 s on 16 vCPUs (AMD EPYC).", "r²SCAN single point with band energies, 2 runs (18 atoms, 80 k-points): 10 s (bands at 1 k-point) and 28 s (bands at 42 k-points) on 4 vCPUs (AMD EPYC).", "r²SCAN single point with band energies (18 atoms, 80 k-points, bands at 57 k-points): 12 s on 16 vCPUs (AMD EPYC).", "Together these used 17 vCPU-minutes."]}}